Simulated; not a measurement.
{"formula": "YI4", "space_group": "C2/m", "property": "relaxed structure and formation energy", "method": {"name": "r²SCAN+rVV10", "program": "our DFT code", "known_error": "On layered crystals in our tests, it missed measured formation enthalpies by 0.08 eV per atom and volumes by 1.9% on average. Its competing phases and elements may have used any of our builds. Put on one zero, their energies agreed within 0.13 meV per atom in nine of ten, but about one magnetic run in fifty ended in another state."}, "notes": ["DFT took every step of the relaxation. No distortion of lower symmetry was looked for, except any that an order of spins or orbitals brings, so the crystal may be unstable against one.", "The values with spin–orbit coupling rest on a further run, with no atom moved. All the others leave it out. In our tests on six compounds, our DFT code and VASP differed by 0.01 eV per atom on average in the coupling's effect on the formation energy.", "The hull is built from a list of measured and predicted phases of these elements, in the same method. Most of those were relaxed by a learned potential and then loosely by DFT, which in a few left the potential's cell as it was.", "In our tests the cohesive energies of 22 transition metals missed by 0.4 eV per atom on average, and a compound carries its elements' errors in proportion.", "A label such as I1 counts that element's sites, in the structure's order.", "The formation energy is relative to hcp Y (ferromagnetic in r²SCAN+rVV10, unlike the real metal; the moments lower that metal by about 40 meV per Y atom) and solid I₂.", "The gap of a halide in r²SCAN+rVV10 is typically 25 to 35% too narrow, by our tests.", "With spin–orbit coupling a gap in r²SCAN+rVV10 is usually too narrow, so it needn't be nearer the real one than the gap without."], "caution": "Some of these results are doubtful; see the notes after them.", "values": {"formation_energy_eV_per_atom": -1.228, "energy_above_hull_meV_per_atom": 71, "cohesive_energy_eV_per_atom": 3.26, "band_gap_eV": 1.58, "gap_is_direct": true, "least_direct_gap_eV": 1.58, "density_g_per_cm3": 3.98, "volume_Å3_per_atom": 49.78, "magnetic_order": "none", "formation_energy_with_spin_orbit_eV_per_atom": -1.213, "band_gap_with_spin_orbit_eV": 1.41, "least_direct_gap_with_spin_orbit_eV": 1.41, "dimensions_of_bonding": 2, "is_polar": false, "nearest_neighbours_Å": {"I–I": 2.68, "Y–I": 3.02}, "neighbours": {"Y": "6 I (4 at 3.02 and 2 at 3.04 Å) [YI₆ octahedron]", "I1": "2 Y at 3.04 Å (92° apart)", "I2": "1 I at 2.68 Å", "I3": "2 Y at 3.02 Å (91° apart)"}, "lowest_mixture_of_other_formulas": [{"formula": "YI3", "space_group": "R-3", "share_of_atoms": 0.8, "formation_energy_eV_per_atom": -1.624, "structure_is_from": "the Materials Project"}, {"formula": "I2", "share_of_atoms": 0.2}], "energy_above_that_mixture_meV_per_atom": 71}, "structure": {"cell": {"a": 7.456, "b": 13.036, "c": 10.567, "beta": 104.24}, "sites": [["Y", "4g", 0, 0.1669, 0], ["I", "4i", 0.108, 0, 0.8325], ["I", "4i", 0.3154, 0, 0.4788], ["I", "8j", 0.1115, 0.3265, 0.8269]], "relaxed_in": "r²SCAN+rVV10", "before_relaxation": {"source": "a calculated one from the Open Quantum Materials Database", "space_group": "C2/m", "cell": {"a": 7.877, "b": 13.494, "c": 10.282, "beta": 96.29}, "sites": [["Y", "4g", 0, 0.172, 0], ["I", "4i", 0.095, 0, 0.8256], ["I", "4i", 0.3581, 0, 0.5647], ["I", "8j", 0.1636, 0.3143, 0.823]]}}, "notes_on_the_results": {"notes": ["The crystal's relaxation moved far from the starting structure.", "Through its 6 I, Y shares edges with 3 Y.", "The strongest bonds, judged by their lengths, form layers and separate I₂ groups, and the shortest contact between those is I–I at 3.96 Å.", "Another structure of this formula, one from OQMD in space group C2/m too, is level with the crystal, and has nearly the same volume.", "No moments survive from a start with parallel spins.", "The band gap is direct, at a point near k = (0.51, 0, 0.11). The conduction bands are as low at the zone-boundary point k = (0.5, 0.5, 0), to within 0.01 eV. Here k is in the reciprocal axes of the conventional cell."]}, "run_times": {"relaxation_and_ground_state": ["The learned potential PET-MAD, first guess at the structure, which DFT may not use (10 atoms): 9 s on 4 vCPUs (AMD EPYC).", "Our DFT code, r²SCAN+rVV10 single point, 3 runs (10 atoms): from 12 s (12 k-points) to 28 s (18 k-points, spin-polarised) on 4 vCPUs (Intel Xeon), summing to 65 s.", "Our DFT code, r²SCAN+rVV10 relaxation, 5 runs (10 atoms): from 11 s (18 k-points, 2 steps) to 25 s (18 k-points, 16 steps) on 16 vCPUs, summing to 94 s.", "Our DFT code, r²SCAN+rVV10 relaxation, 2 runs (10 atoms, 12 k-points): 15 s (2 steps) and 37 s (14 steps) on 4 vCPUs (Intel Xeon).", "Our DFT code, r²SCAN+rVV10 single point with band energies, 2 runs (10 atoms, 18 k-points): 22 s (bands at 69 k-points) and 23 s (bands at 49 k-points) on 16 vCPUs (Intel Xeon).", "Our DFT code, r²SCAN+rVV10 single point with band energies (10 atoms, 18 k-points, bands at 15 k-points): 13 s on 4 vCPUs (Intel Xeon).", "Our DFT code, r²SCAN+rVV10+SOC single point with band energies, 2 runs (10 atoms, 12 k-points): 22 s (bands at 15 k-points) and 26 s (with a search for the band edges over many further k-points) on 16 vCPUs (Intel Xeon).", "Together these used 59 vCPU-minutes."]}}